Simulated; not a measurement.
{"material": "amorphous Si₆₈Al₂₂Ti₁₀ oxide", "family": "silicate glasses and oxynitrides", "design": {"base": "Si", "second": "Ti", "second_percent": 10, "third": "Al", "third_percent": 22, "fourth": null, "fourth_percent": 0, "nitrogen": 0}, "nominal_atomic_percent": {"Al": 7.61, "O": 65.4, "Si": 23.53, "Ti": 3.46}, "method": "One cell of this glass, which learned potentials quenched from the melt and DFT then relaxed. One cell's values scatter about the glass's. Springs kept the hot anions from pairing. So fast a quench leaves more disorder than a real glass has, and the composition may really crystallise or unmix. VASP then calculated the cells in r²SCAN+rVV10 at one k-point, without spin. A cell counts as relaxed if no force is over 0.15 eV/Å. A learned potential proposes how the ions follow a strain or a field, and directions in which it slides are pinned. That can leave one cell's modulus a fifth too high. The moduli are Voigt's averages, an upper bound. Neighbours are counted within 1.32 times the cation's usual distance to its three nearest anions, and their means are over the cations. The mean bond length averages each kind of bond's median. The formation energy is from the elements' crystals and molecules, whose runs had their own cutoff and k-meshes, with no correction. The electrons' responses are plain r²SCAN's. The spectrum is of independent electrons on a finer mesh, with the empty bands raised by HSE06's shift. Tauc's line is fitted where α is 30,000 to 100,000 per cm, and no gap is given where it ends well below the cells' lowest transitions. The index is at 633 nm, from ε∞ in a finite field, with that spectrum's dispersion.", "check_against_measurements": {"summary": "Against measurements on dense films and bulk glasses of oxides and oxynitrides, this method's mean error, and its root-mean-square error in a change, were: density 1% low and 5% (45 cases); Young's modulus 18% low and 21% (29 cases); index 1% high and 3% (34 cases); dielectric constant κ 3% low and 37% (76 cases); Tauc gap 13% low and 23% (31 cases, and 1 with no value). Over amorphous materials of all sorts, they were 1% high and 2% for 50 bond lengths, and 1% high and 13% for 53 coordination numbers. No formation energy or thermal conductivity was compared.", "properties": {"density": {"bar": "met", "least_change_taken_as_resolved": "12%"}, "Young's modulus": {"bar": "missed, with an error in a change of 21% (23% among films), against a bar of 11% and 64% for predicting no change", "least_change_taken_as_resolved": "26%"}, "refractive index": {"bar": "missed, with an error in a change of 4.1% among films, against a bar of 3.5% and 19% for predicting no change", "least_change_taken_as_resolved": "7%"}, "dielectric constant κ": {"bar": "missed, with an error in a change of 37% (45% among films), against a bar of 15% and 90% for predicting no change", "least_change_taken_as_resolved": "57%"}, "Tauc gap": {"bar": "missed, with an error in a change of 23%, against a bar of 9% and 39% for predicting no change", "least_change_taken_as_resolved": "26%"}, "mean bond length": {"bar": "missed, with an error in a change of 2.7% among films, against a bar of 2% and 22% for predicting no change", "least_change_taken_as_resolved": "4%"}, "mean coordination number": {"bar": "missed, with an error in a change of 13% (15% among films), against a bar of 10% and 69% for predicting no change", "least_change_taken_as_resolved": "17%"}}}, "atoms_in_the_cell": {"Al": 8, "O": 66, "Si": 24, "Ti": 3}, "density_g_per_cm3": 2.449, "youngs_modulus_gpa": 74.329, "mean_coordination": 4.057, "mean_bond_length_angstrom": 1.671, "formation_energy_ev_per_atom": -3.029, "static_dielectric_constant": 4.763, "refractive_index": 1.55, "tauc_gap_ev": 5.063, "bulk_modulus_gpa": 42.0, "shear_modulus_gpa": 30.841, "electronic_dielectric_constant": 2.363, "hse06_gap_between_levels_at_gamma_ev": 4.71, "failures": [], "structure_from_the_learned_potential": {"cubic_cell_side_angstrom": 11.249, "positions_angstrom": {"Al": [[5.612, 8.783, 0.272], [10.998, 6.242, 7.52], [11.224, 0.989, 10.848], [10.912, 1.985, 7.48], [1.981, 8.418, 3.273], [8.223, 9.699, 10.142], [1.851, 2.492, 9.647], [7.074, 5.901, 0.871]], "O": [[7.735, 11.101, 3.003], [0.569, 5.099, 6.56], [4.194, 5.724, 2.733], [6.256, 4.551, 1.637], [5.415, 3.215, 6.176], [8.606, 10.755, 8.86], [1.641, 1.738, 0.082], [1.839, 3.778, 1.779], [1.207, 9.888, 2.863], [2.803, 6.473, 10.332], [4.994, 0.736, 10.799], [9.74, 7.122, 4.07], [8.594, 9.542, 6.58], [3.861, 8.598, 0.157], [10.25, 1.711, 0.822], [2.299, 1.47, 2.763], [1.735, 3.798, 4.458], [6.401, 9.223, 9.941], [10.857, 9.664, 8.055], [8.309, 8.674, 2.571], [7.934, 4.98, 6.331], [7.673, 6.105, 10.455], [1.839, 8.899, 9.746], [1.115, 0.217, 4.911], [1.114, 7.634, 4.541], [8.555, 2.261, 2.836], [9.411, 5.686, 8.424], [3.748, 8.378, 3.129], [7.223, 7.439, 5.579], [3.788, 1.489, 5.114], [5.828, 1.704, 8.529], [6.064, 9.775, 1.557], [5.751, 7.142, 0.937], [10.062, 0.604, 6.903], [6.435, 1.592, 4.379], [11.014, 2.866, 3.161], [10.592, 9.533, 4.743], [6.474, 5.358, 4.129], [9.854, 3.354, 7.351], [10.452, 0.362, 3.078], [10.593, 7.621, 1.657], [8.361, 10.255, 0.487], [3.095, 4.382, 6.669], [4.764, 3.411, 3.618], [7.648, 7.487, 8.134], [5.011, 4.215, 8.549], [1.163, 2.482, 6.493], [6.254, 1.619, 1.718], [1.931, 7.27, 1.815], [0.506, 5.757, 0.16], [0.564, 6.661, 9.0], [8.438, 6.157, 1.893], [3.235, 1.726, 9.007], [0.27, 5.47, 2.807], [6.073, 9.205, 7.199], [0.27, 1.755, 9.194], [9.337, 8.167, 9.918], [10.514, 7.496, 6.495], [5.38, 5.785, 6.476], [4.494, 10.661, 8.631], [3.955, 2.634, 0.927], [4.277, 8.107, 8.881], [1.651, 4.203, 9.576], [6.111, 3.095, 10.706], [11.078, 10.511, 10.625], [7.605, 3.712, 8.645]], "Si": [[4.677, 4.42, 6.98], [8.662, 4.34, 7.622], [10.828, 7.923, 4.982], [7.622, 9.949, 1.892], [7.222, 1.358, 2.98], [0.17, 10.591, 3.854], [5.121, 2.395, 4.822], [5.385, 2.037, 0.457], [0.501, 6.51, 1.578], [3.146, 8.035, 10.048], [4.587, 0.901, 9.219], [6.77, 5.883, 5.612], [0.864, 4.02, 3.042], [9.217, 7.361, 2.558], [10.042, 1.775, 2.411], [9.511, 10.503, 7.539], [5.465, 4.745, 3.003], [7.456, 8.436, 6.819], [5.335, 9.299, 8.606], [1.616, 4.028, 6.134], [8.507, 6.836, 9.333], [2.462, 2.333, 1.4], [1.387, 5.703, 10.045], [6.158, 3.191, 9.096]], "Ti": [[0.02, 9.052, 9.651], [3.934, 7.241, 1.831], [2.078, 1.636, 4.59]]}}, "structure_relaxed_by_dft": {"cubic_cell_side_angstrom": 11.232, "positions_angstrom": {"Al": [[5.604, 8.777, 0.278], [10.975, 6.243, 7.509], [11.204, 0.992, 10.83], [10.905, 1.984, 7.463], [1.989, 8.409, 3.267], [8.218, 9.686, 10.13], [1.844, 2.487, 9.633], [7.055, 5.88, 0.863]], "O": [[7.733, 11.071, 3.019], [0.574, 5.113, 6.544], [4.16, 5.698, 2.724], [6.234, 4.535, 1.63], [5.422, 3.228, 6.173], [8.612, 10.738, 8.851], [1.636, 1.734, 0.084], [1.841, 3.783, 1.768], [1.219, 9.881, 2.856], [2.796, 6.458, 10.331], [4.996, 0.723, 10.786], [9.722, 7.09, 4.062], [8.591, 9.532, 6.566], [3.857, 8.588, 0.151], [10.234, 1.721, 0.817], [2.278, 1.489, 2.778], [1.737, 3.789, 4.451], [6.396, 9.206, 9.926], [10.853, 9.632, 8.029], [8.264, 8.634, 2.574], [7.931, 4.982, 6.306], [7.645, 6.098, 10.431], [1.841, 8.883, 9.715], [1.104, 0.216, 4.919], [1.113, 7.631, 4.533], [8.54, 2.261, 2.84], [9.398, 5.678, 8.408], [3.756, 8.352, 3.114], [7.217, 7.44, 5.544], [3.786, 1.479, 5.14], [5.818, 1.696, 8.51], [6.044, 9.775, 1.562], [5.745, 7.133, 0.94], [10.065, 0.602, 6.878], [6.431, 1.584, 4.391], [10.995, 2.874, 3.157], [10.559, 9.513, 4.709], [6.448, 5.352, 4.116], [9.847, 3.35, 7.331], [10.437, 0.369, 3.071], [10.564, 7.619, 1.652], [8.352, 10.223, 0.499], [3.098, 4.391, 6.651], [4.748, 3.393, 3.619], [7.63, 7.469, 8.104], [4.999, 4.215, 8.546], [1.167, 2.491, 6.489], [6.251, 1.602, 1.728], [1.922, 7.275, 1.806], [0.495, 5.744, 0.164], [0.558, 6.655, 8.99], [8.426, 6.126, 1.878], [3.228, 1.723, 8.998], [0.276, 5.475, 2.81], [6.07, 9.204, 7.181], [0.266, 1.748, 9.177], [9.317, 8.157, 9.89], [10.48, 7.489, 6.484], [5.382, 5.799, 6.474], [4.476, 10.632, 8.629], [3.955, 2.625, 0.932], [4.281, 8.071, 8.859], [1.64, 4.195, 9.552], [6.107, 3.081, 10.691], [11.051, 10.493, 10.612], [7.591, 3.712, 8.622]], "Si": [[4.676, 4.431, 6.975], [8.65, 4.332, 7.598], [10.803, 7.908, 4.971], [7.605, 9.927, 1.903], [7.218, 1.347, 2.994], [0.171, 10.58, 3.846], [5.115, 2.387, 4.833], [5.385, 2.026, 0.466], [0.495, 6.51, 1.576], [3.146, 8.018, 10.026], [4.577, 0.894, 9.208], [6.763, 5.884, 5.594], [0.869, 4.021, 3.036], [9.192, 7.334, 2.555], [10.028, 1.784, 2.407], [9.511, 10.489, 7.523], [5.44, 4.727, 2.996], [7.448, 8.429, 6.792], [5.328, 9.277, 8.587], [1.619, 4.036, 6.124], [8.486, 6.825, 9.309], [2.459, 2.33, 1.401], [1.377, 5.693, 10.032], [6.148, 3.184, 9.081]], "Ti": [[0.025, 9.04, 9.634], [3.928, 7.214, 1.821], [2.082, 1.629, 4.603]]}}, "run_times": ["melt and quench on the learned potential PET-MAD-S 1.6 (with VASP's single points, to correct its pressure), 6 runs (96 to 104 atoms): 5,866 to 7,582 s each on 4 vCPUs (AMD EPYC).", "r²SCAN+rVV10 relaxation in VASP, 6 runs (96 to 104 atoms): 248 to 1,477 s each on 16 vCPUs (AMD EPYC, Intel Xeon).", "r²SCAN response to a field in VASP, 4 runs (101 to 104 atoms): 1,064 to 2,141 s each on 16 vCPUs (AMD EPYC, Intel Xeon).", "r²SCAN response to a field in VASP (again, by damped steps, as the Born charges had missed their sum rule), 4 runs (101 to 104 atoms): 1,565 to 2,637 s each on 16 vCPUs (AMD EPYC, Intel Xeon).", "r²SCAN+rVV10 force constants in VASP, 4 runs (101 to 104 atoms): 696 to 888 s each on 16 vCPUs (AMD EPYC, Intel Xeon).", "r²SCAN+rVV10 elastic constants in VASP, 6 runs (96 to 104 atoms): 738 to 1,617 s each on 16 vCPUs (AMD EPYC, Intel Xeon).", "HSE06 levels in VASP, 4 runs (101 to 104 atoms): 206 to 272 s each on 16 vCPUs (AMD EPYC, Intel Xeon).", "r²SCAN optical spectrum in VASP, 4 runs (101 to 104 atoms): 499 to 937 s each on 16 vCPUs (AMD EPYC, Intel Xeon)."]}